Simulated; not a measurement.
{"formula": "Y2Si3", "space_group": "Imm2", "property": "relaxed structure and formation energy", "method": {"name": "r²SCAN", "program": "dft", "known_error": "On alloys and other crystals with few anions or none in our tests, it missed measured formation enthalpies by 0.05 eV per atom and volumes by 1.5% on average. Its competing phases and elements may have used any of our builds. Put on one zero, their energies agreed within 0.13 meV per atom in nine of ten, but about one magnetic run in fifty ended in another state."}, "notes": ["A learned potential took the relaxation's first steps, and DFT finished it. No distortion of lower symmetry was looked for, except any that an order of spins or orbitals brings, so the crystal may be unstable against one.", "The hull is built from a list of measured and predicted phases of these elements, in the same method. Most of those were relaxed by a learned potential and then loosely by DFT, which in a few left the potential's cell as it was.", "In our tests the cohesive energies of 22 transition metals missed by 0.4 eV per atom on average, and a compound carries its elements' errors in proportion.", "The states at the Fermi level are averaged over about 0.1 eV.", "A label such as Y1 counts that element's sites, in the structure's order.", "The formation energy is relative to hcp Y (ferromagnetic in r²SCAN, unlike the real metal; the moments lower that metal by about 40 meV per Y atom) and diamond Si."], "values": {"formation_energy_eV_per_atom": -0.671, "energy_above_hull_meV_per_atom": 88, "cohesive_energy_eV_per_atom": 5.12, "band_gap_eV": 0.0, "states_at_fermi_level_per_eV_per_atom": 0.26, "unenhanced_sommerfeld_coefficient_mJ_per_K2_per_mol_of_atoms": 0.6, "density_g_per_cm3": 4.05, "volume_Å3_per_atom": 21.5, "magnetic_order": "none", "dimensions_of_bonding": 3, "is_polar": true, "nearest_neighbours_Å": {"Si–Si": 2.31, "Y–Si": 2.94}, "neighbours": {"Y1": "10 Si (4 at 2.98, 4 at 3.08 and 2 at 3.13 Å)", "Y2": "8 Si (2 at 2.94, 4 at 2.96 and 2 at 3.11 Å)", "Si1": "3 Si (1 at 2.31 and 2 at 2.37 Å) and 6 Y (4 at 2.98 and 2 at 3.11 Å)", "Si2": "1 Si at 2.31 Å and 6 Y (2 at 2.94 and 4 at 3.08 Å)", "Si3": "2 Si at 2.37 Å (109° apart) and 6 Y (4 at 2.96 and 2 at 3.13 Å)"}, "shortest_distances_of_other_pairs_Å": {"Y–Y": 3.86}, "lowest_mixture_of_other_formulas": [{"formula": "Y3Si5", "space_group": "P-62c", "share_of_atoms": 0.8, "formation_energy_eV_per_atom": -0.725, "structure_is_from": "our own calculations"}, {"formula": "YSi", "space_group": "Cmcm", "share_of_atoms": 0.2, "formation_energy_eV_per_atom": -0.9, "structure_is_from": "the Materials Project"}], "energy_above_that_mixture_meV_per_atom": 88}, "structure": {"cell": {"a": 3.86, "b": 4.04, "c": 13.783}, "sites": [["Y", "2a", 0, 0, 0], ["Y", "2b", 0, 0.5, 0.2545], ["Si", "2a", 0, 0, 0.4256], ["Si", "2a", 0, 0, 0.5935], ["Si", "2b", 0, 0.5, 0.8264]], "relaxed_in": "r²SCAN", "before_relaxation": {"source": "a calculated one from the Alexandria database", "space_group": "Imm2", "cell": {"a": 3.86, "b": 4.037, "c": 13.767}, "sites": [["Y", "2a", 0, 0, 0], ["Y", "2b", 0, 0.5, 0.2551], ["Si", "2a", 0, 0, 0.4257], ["Si", "2a", 0, 0, 0.5951], ["Si", "2b", 0, 0.5, 0.824]]}}, "notes_on_the_results": {"notes": ["Another structure of this formula, one built by analogy with a form of Tb₂Si₃, in space group Cmcm, lies 44 meV per atom below the crystal. That structure has a formation energy of −0.716 eV per atom and 20.0 Å³ per atom, and is listed with 10 atoms in its primitive cell. On its own mesh of k-points, that structure's gap is zero in r²SCAN.", "No lower state came from starting with parallel spins.", "Its electrons could fill whole bands, but these overlap the next by at least 0.74 eV."]}, "run_times": {"relaxation_and_ground_state": ["The learned potential PET-MAD, first guess at the structure, which DFT may not use (5 atoms): 13 s on 4 vCPUs (AMD EPYC).", "r²SCAN single point, 5 runs (5 atoms): from 5 s (120 k-points, spin-polarised) to 18 s (336 k-points, spin-polarised, light settings) on 4 vCPUs, summing to 45 s.", "r²SCAN relaxation (5 atoms, 392 k-points, 6 steps): 13 s on 4 vCPUs (Intel Xeon Platinum 8488C).", "r²SCAN single point with band energies (5 atoms, 392 k-points, bands at 327 k-points): 10 s on 16 vCPUs (Intel Xeon).", "r²SCAN single point with band energies, 3 runs (5 atoms, 392 k-points): from 5 s (bands at 25 k-points) to 48 s (bands at 1,132 k-points) on 4 vCPUs, summing to 68 s.", "Together these used 12 vCPU-minutes."]}}